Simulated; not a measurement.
{"title": "Selective deposition: a molecule's loss from a full layer of SiMe₃(NMe₂) [(dimethylamino)trimethylsilane] on bare Co(0001), by H₂O [water]", "notation": "A star marks what is bound to the surface. Where an atom or a bond is called the face's, it may be the layer's.", "scope": "Only a few sorts of loss were searched, and “the by-product” is whatever leaves the layer. The co-reactant has to react within the layer. Any that splits elsewhere on the metal and diffuses in is left out. No other isomer of what leaves was searched.", "series": [{"series": "Selective deposition: a molecule's loss from a layer of SiMe₃(NMe₂) [(dimethylamino)trimethylsilane] on each surface, by H₂O [water]", "what_changes": "the surface"}, {"series": "Selective deposition: a molecule's loss from a layer of each inhibitor on bare Co(0001), by H₂O [water]", "what_changes": "the inhibitor"}, {"series": "Selective deposition: a molecule's loss from a layer of SiMe₃(NMe₂) [(dimethylamino)trimethylsilane] on bare Co(0001), by each co-reactant", "what_changes": "the co-reactant"}], "method": {"slab": "The slab was cut from the bulk crystal, with 4 atomic layers. The lowest 2 are held at the bulk's places. Its pattern was then repeated in a wider cell. It carries a layer of SiC₅H₁₄N from SiMe₃(NMe₂), held by N–Co and C–Co bonds (SiMe₃(NMe₂) → SiC₅H₁₄N* + ½ H₂), with 3 in the cell, or 2.0 per nm². Learned potentials proposed that packing, and it's full by our own criterion. For each sort of loss up to three molecules were tried, from the half that the potential finds better held (or the nearest pairs, for a disulfide), and the easiest is given. A weaker one may go sooner, and the last ones later. For this record DFT relaxed all but the 56 held atoms of the slab's 175 (Co₁₁₂Si₃C₁₅H₄₂N₃), in a periodic cell of 13.03 by 13.03 Å at 120° (1.47 nm²) that is 27.5 Å high.", "dft": "Plane-wave PAW DFT in our DFT code, with a cutoff of 540 eV (around which the plane waves fade out), a 2×2 mesh of k-points shifted from Γ by 0.5 and 0.5 of a step, Gaussian smearing of 0.2 eV and a dipole correction. Each gas is one molecule in a box, at the same cutoff. Structures were converged on r²SCAN+rVV10's own forces, to 0.03 eV/Å unless a doubt says otherwise, by our optimiser, in which a learned potential only chooses the next point. Each energy is then a single point with a search for lower electronic states, magnetic ones included. That search keeps the slab's magnetic order.", "search_for_poses": "The bound state is the lowest unreacted one that the searches for reactions met, so only places near the reacting sites were tried.", "search_for_reactions": "The sorts of reaction were chosen by rule, from the molecule's groups and the face's sites. Each was searched with the potential PET-MAD (PET-MAD-S 1.6, learned from r²SCAN without spin), with D3(BJ) added, from many docked starts at a few sites of each kind, by climbing from half-made bonds and by driving them. DFT followed the likeliest paths of the likeliest sorts, going by their tops and by how firmly their products are held. A product is its own path's, and a lower one may lie at another site. A saddle has a negative curvature in DFT, and was followed down on both sides. No barrier was searched for between the gas, the bound state and a path's own start. A lower path, or another reaction altogether, may exist.", "states": "All of these are r²SCAN+rVV10's, unless a key names another method. An atom's number is its place in the cell, and a bonded neighbour is any atom within about 1.3 times the sum of the covalent radii, which at a saddle can be a mere contact. Energies count from the surface before the step, with any arriving gas far away. An imaginary wavenumber is from DFT's curvature along a direction that the optimiser's model gave, so its size is a lower limit. Atoms' moments are Hirshfeld's. Where a molecule has no bound empty level, its LUMO is a state of its box. A d band's centre is taken from 10 eV below the Fermi level to 5 eV above. The dipole is the whole cell's, and is positive where its positive end is on top. Lists of vibrations hold the other atoms still, and so can give a smaller imaginary one. Positions are those of the molecule and the atoms that hold it, with the vacuum along +z."}, "known_errors": ["This method's transition states missed our check against measurements: r²SCAN+rVV10 put 18 of 19, mostly of small molecules on silicon and metals, lower against the gas than experiments do, and was off by 0.38 eV on average (76% of their mean size, or 3.7 decades in a rate at 250 °C), and rev-vdW-DF2 by 0.30 eV (59%). A second check judged r²SCAN+rVV10's mean errors by pass marks that we fixed beforehand. Its measurements are mostly of small molecules, and its desorptions mostly of weakly bound ones, near 200 K. The 55 free-energy barriers to desorption from metals were 22% off, mostly too high, which passes, but is no better than guessing one value for all (rev-vdW-DF2 was 30% off, mostly too low, and misses). Without Au and Ag r²SCAN+rVV10's error is 32%, which would miss. The 31 on bare oxides and graphite were 18% off, which passes (rev-vdW-DF2 was 29% off, and misses). The 20 prefactors of desorption were 1.5 decades off, mostly too high, which only just passes, but is no better than guessing one value for all. The 16 free-energy barriers to a first reaction on metals were 26% off, mostly too low, which misses (rev-vdW-DF2 was 26% off, mostly too low, and misses). The 14 free-energy barriers to a layer's decomposition on metals were 51% off, mostly too high, which misses, and is no better than guessing one value for all (rev-vdW-DF2 was 50% off, and misses). The worst was four times too high, in a perfect layer that left its fragments no free site, and 3 more layers gave no value. The 10 chances that a precursor reacts at a collision were 4.2 decades off, too high in 8, which misses, and is no better than guessing one value for all (rev-vdW-DF2 was 4.0 decades off, too high in 8, and misses). About half of those references are our estimates from the dose that saturates a face, whereas the calculation is for its best site. The 12 chances that H₂ or CH₄ reacts at a collision with a metal were 1.6 decades off, too high in 12, which passes (rev-vdW-DF2 was 1.0 decades off, too high in 10, and passes). The 43 full layers' densities were 27% off, which misses. On metals the outcome was right for 42 of 43 molecules that react on heating, and 18 of 27 that leave whole, which misses. Another 5 of its slowest cases hadn't ended. No rate was checked for a precursor of Mo, Ru or Hf, on a native oxide, or for any precursor on a layer.", "Four cases with cobalt's spin, three of them on its oxide, were repeated in VASP as r²SCAN+rVV10 single points. Of their 14 energies, 12 agree within 0.03 eV (by 1% of their mean size, on average). The other two are 0.4 and 1.1 eV higher in VASP (32% and 24%), which kept another spin in the first, and probably another electronic state in the second. Two repeats on the metal didn't finish.", "Outside the rates, energies are electronic ones, extrapolated to no smearing, with no zero-point, thermal or entropy terms and no spin–orbit coupling. They hold for this slab and coverage, and the slab's size wasn't varied for this case.", "The layer is one small, perfect patch, and its neighbours' rearranging adds noise to every energy. A molecule beside a gap, a step or an earlier loss may go much sooner. One that has made further bonds to the face or to its neighbours, which this layer leaves out, may go much later.", "These are calculated steps on ideal slabs, and no forecast of whether or where a film grows, even where the methods agree. A rule that we built on such steps called 22 of 50 published cases of selective deposition rightly (44%), where always saying “no selectivity” gets 25."], "binding": {"value": {"quantity": "adsorption energy, which is negative where it binds. With its sign turned it's the barrier to desorption, if none lies in the way of adsorption", "eV": {"r²SCAN+rVV10": -0.48, "optB88-vdW": -0.45, "rev-vdW-DF2": -0.4, "RPBE": 0.01}}, "held_by": "no bond or hydrogen bond, going by distances", "shortest_distances_Å": {"its H to the face's Co": 2.7}, "states": {"the surface alone": {"bonded_neighbours_Å": {"Co99": "9 Co at 2.37 to 2.47"}, "bader_charges_e": {"Co99": -0.05}, "moments_muB": {"cell": 200.51, "Co99": 1.82}, "work_function_eV": 2.92, "d_band_centres_from_the_fermi_level_eV": {"Co99": -1.81}, "cell's_moment_by_method_muB": {"r²SCAN+rVV10": 200.5, "rev-vdW-DF2": 184.6, "optB88-vdW": 183.8, "RPBE": 187.0}, "dipole_e_Å": 1.82}, "the free molecule": {"bonded_neighbours_Å": {"O176": "H177 0.96, H178 0.96", "H177": "O176 0.96", "H178": "O176 0.96"}, "bader_charges_e": {"O176": -1.13, "H177": 0.57, "H178": 0.57}, "homo_lumo_gap_eV": {"r²SCAN+rVV10": 7.22}}, "the bound molecule": {"bonded_neighbours_Å": {"Co99": "9 Co at 2.37 to 2.47", "O176": "H177 0.97, H178 0.97", "H177": "O176 0.97", "H178": "O176 0.97"}, "bader_charges_e": {"Co99": -0.07, "O176": -1.18, "H177": 0.56, "H178": 0.55, "sum over the atoms from the gas": -0.08}, "moments_muB": {"cell": 200.48, "Co99": 1.8, "O176": -0.01, "H177": -0.01, "H178": -0.01}, "work_function_eV": 3.11, "dipole_e_Å": 1.66}}, "vibrations": {"method": "r²SCAN+rVV10, harmonic, with imaginary wavenumbers written as negative", "moving_atoms": "H2O", "zero_point_energy_less_the_reactants_eV": 0.05, "wavenumbers_per_cm": [3690, 3590, 1620, 441, 303, 194, 117, 105, 72]}, "positions_Å": "Co99 3.74 4.32 11.95; O176 4.08 4.85 15.10; H177 3.28 4.64 14.59; H178 4.76 4.82 14.40"}, "reactions": [{"sort": "the group's replacement by the co-reactant", "equation": "C₅H₁₄NSi* + H₂O → SiMe₃(NMe₂) + OH*", "reacting_bonds": {"where_the_path's_search_began": "at a Co atom bonded to one C and nine Co, for the second molecule that was tried", "bonds_to_form": ["H177–C126"], "bonds_to_break": ["O176–H177"], "pairs_that_the_search_drew_together": ["O176–Co100"], "bonds_free_to_break_or_stay": ["C126–Co96", "C126–Co100", "C126–Co101", "N127–Co101"]}, "outcome": "Two saddles were found on the path.", "values": [{"quantity": "barrier, from the bound molecule to the highest saddle", "eV": {"r²SCAN+rVV10": 0.87, "optB88-vdW": 0.85, "rev-vdW-DF2": 0.81, "RPBE": 1.1}, "agreement": "The slab's 3 methods with dispersion span 0.06 eV, or 7% of r²SCAN+rVV10's value."}, {"quantity": "energy of the highest saddle, from the reactants apart", "eV": {"r²SCAN+rVV10": 0.39, "optB88-vdW": 0.39, "rev-vdW-DF2": 0.41, "RPBE": 1.11}}, {"quantity": "largest rise to a saddle on the path itself, between the two states that give it in r²SCAN+rVV10", "definition": "The energy of saddle 2 less that of intermediate 1. It's the path's largest rise from a minimum to a later saddle.", "eV": {"r²SCAN+rVV10": 1.01, "optB88-vdW": 0.85, "rev-vdW-DF2": 0.87, "RPBE": 0.88}, "agreement": "The slab's 3 methods with dispersion span 0.16 eV, or 16% of r²SCAN+rVV10's value."}, {"quantity": "reaction energy with all the products on the surface, from the reactants apart", "eV": {"r²SCAN+rVV10": -1.0, "optB88-vdW": -0.94, "rev-vdW-DF2": -0.75, "RPBE": -0.7}}, {"quantity": "reaction energy with the by-product in the gas, from the reactants apart", "eV": {"r²SCAN+rVV10": -0.16, "optB88-vdW": 0.04, "rev-vdW-DF2": -0.03, "RPBE": -1.42}}, {"quantity": "desorption energy of the by-product, which includes the surface's relaxation afterwards, with no barrier searched for", "eV": {"r²SCAN+rVV10": 0.84, "optB88-vdW": 0.99, "rev-vdW-DF2": 0.72, "RPBE": -0.73}}], "notes": ["Where two minima follow each other on the path, the saddle between them wasn't located. They can differ in conformation or in bonding."], "states": [{"state": "the path's start", "is": "a minimum", "energy_eV": -0.48, "lengths_Å": {"H177–C126": 3.52, "O176–H177": 0.97, "O176–Co100": 3.6, "C126–Co96": 2.18, "C126–Co100": 2.25, "C126–Co101": 2.15, "N127–Co101": 2.08}, "bonded_neighbours_Å": {"Co96": "C126 2.18, 9 Co at 2.40 to 2.52", "Co100": "C126 2.25, 9 Co at 2.40 to 2.50", "Co101": "N127 2.08, C126 2.15, 9 Co at 2.46 to 2.58", "C126": "H130 1.10, H129 1.11, N127 1.47, Co101 2.15, Co96 2.18, Co100 2.25", "N127": "C126 1.47, C128 1.47, Si113 1.80, Co101 2.08", "O176": "H177 0.97, H178 0.97", "H177": "O176 0.97"}, "bader_charges_e": {"Co96": 0.07, "Co100": 0.07, "Co101": 0.19, "C126": -0.06, "N127": -1.43, "O176": -1.18, "H177": 0.56, "sum over the atoms from the gas": -0.08}, "moments_muB": {"cell": 200.48, "Co96": 1.7, "Co100": 1.74, "Co101": 1.68, "C126": 0.01, "N127": 0.03, "O176": -0.01, "H177": -0.01}, "work_function_eV": 3.11, "dipole_e_Å": 1.66}, {"state": "saddle 1", "is": "a saddle", "energy_eV": 0.39, "lengths_Å": {"H177–C126": 3.67, "O176–H177": 1.44, "O176–Co100": 3.05, "C126–Co96": 2.15, "C126–Co100": 2.22, "C126–Co101": 2.18, "N127–Co101": 2.08}, "angles_deg": {"O176–H177–C126": 64, "Co96–C126–H177": 80, "Co100–C126–H177": 57, "Co101–C126–H177": 124}, "imaginary_wavenumber_per_cm": 1083, "bonded_neighbours_Å": {"Co96": "C126 2.15, 9 Co at 2.40 to 2.51", "Co100": "C126 2.22, 9 Co at 2.36 to 2.54", "Co101": "N127 2.08, C126 2.18, 9 Co at 2.46 to 2.59", "C126": "H130 1.10, H129 1.11, N127 1.47, Co96 2.15, Co101 2.18, Co100 2.22", "N127": "C128 1.47, C126 1.47, Si113 1.80, Co101 2.08", "O176": "H178 0.97, Co99 2.10", "H177": "Co99 1.78"}, "bader_charges_e": {"Co96": 0.07, "Co100": 0.11, "Co101": 0.19, "C126": -0.07, "N127": -1.44, "O176": -1.1, "H177": 0.01}, "moments_muB": {"cell": 200.44, "Co96": 1.69, "Co100": 1.76, "Co101": 1.69, "C126": 0.01, "N127": 0.03, "O176": -0.06, "H177": -0.03}, "work_function_eV": 2.97, "dipole_e_Å": 1.78, "other_bonds_since_the_reactants": "Co99–O176 and Co99–H177 formed"}, {"state": "intermediate 1", "is": "a minimum", "energy_eV": -0.96, "lengths_Å": {"H177–C126": 3.95, "O176–H177": 2.68, "O176–Co100": 2.1, "C126–Co96": 2.22, "C126–Co100": 2.32, "C126–Co101": 2.18, "N127–Co101": 2.09}, "bonded_neighbours_Å": {"Co96": "C126 2.22, 9 Co at 2.40 to 2.51", "Co100": "O176 2.10, C126 2.32, 9 Co at 2.40 to 2.58", "Co101": "N127 2.09, C126 2.18, 9 Co at 2.43 to 2.61", "C126": "H130 1.09, H129 1.11, N127 1.47, Co101 2.18, Co96 2.22, Co100 2.32", "N127": "C128 1.47, C126 1.47, Si113 1.79, Co101 2.09", "O176": "H178 0.96, Co104 1.97, Co99 2.02, Co100 2.10", "H177": "Co94 1.72, Co95 1.76, Co99 1.77"}, "bader_charges_e": {"Co96": 0.07, "Co100": 0.27, "Co101": 0.2, "C126": -0.04, "N127": -1.44, "O176": -1.23, "H177": -0.38}, "moments_muB": {"cell": 201.34, "Co96": 1.73, "Co100": 1.88, "Co101": 1.74, "C126": 0.01, "N127": 0.03, "O176": 0.11, "H177": 0.01}, "work_function_eV": 2.86, "dipole_e_Å": 1.87, "other_bonds_since_the_reactants": "Co94–H177, Co95–H177, Co99–O176, Co99–H177 and Co104–O176 formed"}, {"state": "intermediate 2", "is": "a minimum", "energy_eV": -0.61, "lengths_Å": {"H177–C126": 2.3, "O176–H177": 2.76, "O176–Co100": 2.07, "C126–Co96": 2.44, "C126–Co100": 2.59, "C126–Co101": 2.06, "N127–Co101": 2.17}, "other_bonds_since_the_reactants": "Co95–H177, Co96–H177, Co99–O176, Co100–H177 and Co104–O176 formed"}, {"state": "saddle 2", "is": "a saddle", "energy_eV": 0.05, "lengths_Å": {"H177–C126": 1.53, "O176–H177": 2.7, "O176–Co100": 2.04, "C126–Co96": 2.26, "C126–Co100": 2.94, "C126–Co101": 2.84, "N127–Co101": 2.24}, "angles_deg": {"O176–H177–C126": 105, "Co96–C126–H177": 44, "Co100–C126–H177": 36, "Co101–C126–H177": 78}, "imaginary_wavenumber_per_cm": 964, "bonded_neighbours_Å": {"Co96": "H177 1.57, C126 2.26, 9 Co at 2.46 to 2.53", "Co100": "O176 2.04, 9 Co at 2.38 to 2.55", "Co101": "N127 2.24, 9 Co at 2.44 to 2.54", "C126": "H129 1.09, H130 1.10, N127 1.47, Co96 2.26", "N127": "C126 1.47, C128 1.47, Si113 1.80, Co101 2.24", "O176": "H178 0.96, Co99 1.99, Co104 2.00, Co100 2.04", "H177": "Co96 1.57"}, "bader_charges_e": {"Co96": 0.07, "Co100": 0.24, "Co101": 0.14, "C126": 0.17, "N127": -1.44, "O176": -1.23, "H177": -0.14}, "moments_muB": {"cell": 200.62, "Co96": 1.49, "Co100": 1.86, "Co101": 1.81, "C126": -0.05, "N127": 0.0, "O176": 0.1, "H177": -0.02}, "work_function_eV": 2.81, "dipole_e_Å": 1.91, "other_bonds_since_the_reactants": "Co99–O176 and Co104–O176 formed"}, {"state": "the path's end", "is": "a minimum", "energy_eV": -1.0, "lengths_Å": {"H177–C126": 1.1, "O176–H177": 3.44, "O176–Co100": 2.0, "C126–Co96": 3.85, "C126–Co100": 3.84, "C126–Co101": 4.0, "N127–Co101": 3.49}, "bonded_neighbours_Å": {"Co96": "9 Co at 2.38 to 2.47", "Co100": "O176 2.00, 9 Co at 2.42 to 2.56", "Co101": "9 Co at 2.39 to 2.46", "C126": "H130 1.09, H177 1.10, H129 1.10, N127 1.45", "N127": "C126 1.45, C128 1.45, Si113 1.74", "O176": "H178 0.96, Co104 2.00, Co100 2.00, Co99 2.00", "H177": "C126 1.10"}, "bader_charges_e": {"Co96": -0.04, "Co100": 0.19, "Co101": 0.0, "C126": 0.39, "N127": -1.51, "O176": -1.23, "H177": 0.0}, "moments_muB": {"cell": 200.59, "Co96": 1.79, "Co100": 1.83, "Co101": 1.81, "C126": -0.01, "N127": 0.0, "O176": 0.1, "H177": -0.01}, "work_function_eV": 3.19, "dipole_e_Å": 1.59, "other_bonds_since_the_reactants": "Co99–O176 and Co104–O176 formed"}, {"state": "the surface after the step", "is": "a minimum", "lengths_Å": {"O176–Co100": 2.0}, "bonded_neighbours_Å": {"Co96": "9 Co at 2.38 to 2.47", "Co100": "O176 2.00, 9 Co at 2.41 to 2.56", "Co101": "9 Co at 2.39 to 2.46", "O176": "H178 0.96, Co104 2.00, Co100 2.00, Co99 2.00"}, "bader_charges_e": {"Co96": -0.05, "Co100": 0.17, "Co101": -0.05, "O176": -1.23}, "moments_muB": {"cell": 200.63, "Co96": 1.79, "Co100": 1.83, "Co101": 1.79, "O176": 0.09}, "work_function_eV": 3.19, "cell's_moment_by_method_muB": {"r²SCAN+rVV10": 200.6, "rev-vdW-DF2": 185.3, "optB88-vdW": 184.5, "RPBE": 187.6}, "dipole_e_Å": 1.6, "other_bonds_since_the_reactants": "Co99–O176 and Co104–O176 formed"}, {"state": "the leaving gas", "is": "a molecule of SiC₅H₁₅N", "lengths_Å": {"H177–C126": 1.1}, "bonded_neighbours_Å": {"C126": "H130 1.09, H177 1.10, H129 1.10, N127 1.45", "N127": "C128 1.45, C126 1.45, Si113 1.73", "H177": "C126 1.10"}, "bader_charges_e": {"C126": 0.4, "N127": -1.51, "H177": -0.01}, "homo_lumo_gap_eV": {"r²SCAN+rVV10": 4.75}}], "vibrations_at_its_top": {"method": "r²SCAN+rVV10, harmonic, with imaginary wavenumbers written as negative", "moving_atoms": "C5H16CoNOSi", "zero_point_energy_less_the_reactants_eV": -0.12, "wavenumbers_per_cm": [3760, 3126, 3101, 3095, 3088, 3074, 3064, 3028, 3015, 3012, 2978, 2934, 2924, 2895, 2792, 1482, 1459, 1454, 1448, 1442, 1430, 1430, 1416, 1414, 1363, 1271, 1263, 1260, 1245, 1177, 1133, 1107, 1057, 1035, 885, 851, 843, 842, 833, 768, 755, 692, 688, 672, 661, 600, 596, 540, 458, 393, 390, 368, 333, 323, 300, 261, 250, 222, 213, 210, 203, 197, 186, 181, 173, 170, 151, 144, 136, 116, 108, 64, 52, 37, -1084]}, "positions_Å": {"saddle 1": "Co96 2.33 8.32 12.03; Co99 3.77 4.33 12.08; Co100 4.20 6.76 11.99; Co101 4.69 9.15 12.26; Si113 5.67 8.66 15.52; C114 6.56 7.09 15.13; H115 7.19 7.15 14.23; H116 7.23 6.87 15.97; H117 5.89 6.23 15.01; C118 6.83 10.12 15.62; H119 6.31 11.05 15.86; H120 7.34 10.27 14.66; H121 7.59 9.95 16.39; C122 4.80 8.42 17.17; H123 4.43 9.35 17.60; H124 5.50 7.97 17.88; H125 3.96 7.73 17.06; C126 3.60 7.99 13.74; N127 4.41 9.08 14.31; C128 3.58 10.18 14.83; H129 2.54 8.10 14.04; H130 3.92 7.00 14.10; H131 4.19 11.07 14.98; H132 3.08 9.90 15.77; H133 2.79 10.44 14.11; O176 3.45 4.71 14.12; H177 2.38 4.58 13.17; H178 3.43 3.86 14.57", "the surface after the step": "Co96 2.34 8.34 11.96; Co99 3.70 4.27 12.04; Co100 4.18 6.78 12.07; Co101 4.66 9.15 11.98; Co104 6.12 5.11 12.06; O176 4.66 5.37 13.40; H178 4.67 5.47 14.36"}}], "rates": {"about": "Rates are by transition-state theory, from each named method's energies on r²SCAN+rVV10's structures, with a value for each temperature. The spread is the range of the methods' logarithms. rev-vdW-DF2 and optB88-vdW are close kin, so their agreement shows little. Gases are ideal, with their translation, rigid rotation, symmetry number and spin. Calculated vibrations are r²SCAN+rVV10's harmonic ones, of the whole molecule and of the surface's light atoms that it engages. A small imaginary one counts as real, and any under 50 cm⁻¹ is raised to that. Every site is taken to cover 0.2 nm², to match the calculated one, to ignore its neighbours and to trap each molecule that strikes it while it's empty. Desorption follows from that by detailed balance. “At once” marks a constant over kT/h, about 10¹³ s⁻¹, where this theory fails and no spread is given. A reaction's rate is how fast an unreacted site is converted for good, if that were its only reaction. A layer's group that leaves as a molecule counts as lost only once it's in the gas. The rate includes the wait for a molecule, so it can't exceed the collisions, and methods that all reach that limit may still differ on the barrier. Tunnelling, other conformers and a weakly bound molecule's free gliding are left out, so the spread isn't the whole error. These are single steps on an ideal face, and not rates of growth.", "celsius": [150, 250, 350, 450], "gas_pressure_Pa": 10, "log10_collisions_with_a_site_per_second": [4.8, 4.7, 4.7, 4.7], "the_whole_molecule": {"vibrations": "calculated", "entropy_of_adsorption_J_per_mol_K_at_250_C_and_1_bar": -118, "desorption": {"log10_prefactor_per_second_at_250_C": 14.7, "arrhenius_activation_energy_eV_at_250_C": {"r²SCAN+rVV10": 0.38, "rev-vdW-DF2": 0.31, "optB88-vdW": 0.36}, "log10_rate_constant_per_second": {"r²SCAN+rVV10": [10.1, 11.0, 11.6, 12.0], "rev-vdW-DF2": [11.0, 11.7, 12.2, 12.5], "optB88-vdW": [10.4, 11.2, 11.8, 12.1], "spread": [0.9, 0.7, 0.6, 0.5]}}, "log10_share_of_sites_taken_if_it_did_not_react": {"r²SCAN+rVV10": [-5.3, -6.3, -6.9, -7.3], "rev-vdW-DF2": [-6.2, -7.0, -7.5, -7.8], "optB88-vdW": [-5.6, -6.5, -7.1, -7.5], "spread": [0.9, 0.7, 0.6, 0.5]}}, "reactions": [{"equation": "C₅H₁₄NSi* + H₂O → SiMe₃(NMe₂) + OH*", "vibrations": "calculated", "over_its_transition_state_from_the_bound_molecule": {"log10_prefactor_per_second_at_250_C": 11.8, "arrhenius_activation_energy_eV_at_250_C": {"r²SCAN+rVV10": 0.7, "rev-vdW-DF2": 0.64, "optB88-vdW": 0.68}, "log10_rate_constant_per_second": {"r²SCAN+rVV10": [3.5, 5.1, 6.2, 7.0], "rev-vdW-DF2": [4.2, 5.7, 6.7, 7.4], "optB88-vdW": [3.8, 5.3, 6.4, 7.1], "spread": [0.7, 0.6, 0.5, 0.4]}}, "log10_reverse_rate_constant_per_second": {"r²SCAN+rVV10": [-2.2, 0.5, 2.3, 3.7], "rev-vdW-DF2": [0.6, 2.8, 4.3, 5.3], "optB88-vdW": [-1.6, 1.0, 2.8, 4.0], "spread": [2.8, 2.3, 2.0, 1.6]}, "desorption_of_its_by_product": {"log10_prefactor_per_second_at_250_C": 17.4, "arrhenius_activation_energy_eV_at_250_C": {"r²SCAN+rVV10": 0.76, "rev-vdW-DF2": 0.64, "optB88-vdW": 0.91}, "log10_rate_constant_per_second": {"r²SCAN+rVV10": [8.3, 10.0, 11.2, 12.0], "rev-vdW-DF2": [9.7, 11.2, 12.2, 12.9], "optB88-vdW": [6.5, 8.6, 10.0, 11.0], "spread": [3.2, 2.6, 2.2, 1.9]}}, "log10_chance_that_a_colliding_molecule_reacts_before_it_leaves": {"r²SCAN+rVV10": [-6.6, -5.9, -5.4, -5.0], "rev-vdW-DF2": [-6.8, -6.1, -5.5, -5.1], "optB88-vdW": [-6.6, -5.9, -5.4, -5.0], "spread": [0.2, 0.2, 0.1, 0.1]}, "log10_rate_per_site_per_second": {"r²SCAN+rVV10": [-1.8, -1.2, -0.7, -0.3], "rev-vdW-DF2": [-2.0, -1.3, -0.8, -0.4], "optB88-vdW": [-1.8, -1.2, -0.7, -0.3], "spread": [0.2, 0.1, 0.1, 0.1]}}]}, "run_times": ["r²SCAN+rVV10 relaxation in our DFT code, with the learned potential PET-OMat choosing the steps, 3 runs (175 atoms): 679 to 3,146 s each on 32 vCPUs (AMD EPYC, Intel Xeon).", "r²SCAN+rVV10 single point in our DFT code, with a search for lower electronic states, 12 runs (156 to 178 atoms): 484 to 1,683 s each on 32 vCPUs (AMD EPYC, Intel Xeon).", "r²SCAN+rVV10 relaxation of a molecule in our DFT code, with the learned potential PET-MAD choosing the steps, 2 runs (3 to 22 atoms): 14 to 108 s each on 8 vCPUs (AMD EPYC, Intel Xeon).", "r²SCAN+rVV10 single point of a molecule in our DFT code, with a search for lower electronic states, 2 runs (3 to 22 atoms): 15 to 45 s each on 8 vCPUs (AMD EPYC).", "search for the step's paths with the learned potential PET-MAD and D3(BJ) (178 atoms): 16,744 s on 32 vCPUs (AMD EPYC).", "r²SCAN+rVV10 search for saddles and their ends in our DFT code, with the learned potential PET-MAD choosing the steps (178 atoms): 37,262 s on 32 vCPUs (Intel Xeon).", "r²SCAN+rVV10 relaxation in our DFT code, with the learned potential PET-MAD choosing the steps, 3 runs (156 to 178 atoms): 1,663 to 3,568 s each on 32 vCPUs (Intel Xeon).", "anneals by molecular dynamics, and relaxations with a learned potential, and not DFT (156 atoms): 86 s on one shared H100.", "rev-vdW-DF2 single point of a molecule in our DFT code, with a search for lower electronic states, 2 runs (3 to 22 atoms): 9 to 29 s each on 8 vCPUs (AMD EPYC).", "optB88-vdW single point of a molecule in our DFT code, with a search for lower electronic states, 2 runs (3 to 22 atoms): 16 to 31 s each on 8 vCPUs (AMD EPYC).", "RPBE single point of a molecule in our DFT code, with a search for lower electronic states, 2 runs (3 to 22 atoms): 6 to 19 s each on 8 vCPUs (AMD EPYC).", "rev-vdW-DF2 single point in our DFT code, with a search for lower electronic states (175 atoms): 217 s on 32 vCPUs (AMD EPYC).", "optB88-vdW single point in our DFT code, with a search for lower electronic states (175 atoms): 829 s on 32 vCPUs (Intel Xeon).", "RPBE single point in our DFT code, with a search for lower electronic states (175 atoms): 234 s on 32 vCPUs (AMD EPYC).", "rev-vdW-DF2 single points on 6 structures in our DFT code, with a search for lower electronic states (178 atoms): 4,861 s on 32 vCPUs (Intel Xeon).", "optB88-vdW single points on 6 structures in our DFT code, with a search for lower electronic states (178 atoms): 3,709 s on 32 vCPUs (Intel Xeon).", "RPBE single points on 6 structures in our DFT code, with a search for lower electronic states (178 atoms): 4,360 s on 32 vCPUs (Intel Xeon).", "r²SCAN+rVV10 force constants by finite differences in our DFT code, 10 runs (156 to 178 atoms): 1,358 to 13,090 s each on 32 vCPUs (AMD EPYC, Intel Xeon).", "r²SCAN+rVV10 force constants by finite differences in our DFT code, 2 runs (3 to 22 atoms): 57 to 3,641 s each on 8 vCPUs (AMD EPYC, Intel Xeon)."]}